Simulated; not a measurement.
{"formula": "Sc10Bi3Sb3", "space_group": "P-62m", "property": "relaxed structure and formation energy", "method": {"name": "r²SCAN", "program": "our DFT code", "known_error": "On compounds other than oxides and halides in our tests, it missed measured formation enthalpies by 0.06 eV per atom and volumes by 1.6% on average. Its competing phases and elements may have used any of our builds. Put on one zero, their energies agreed within 0.13 meV per atom in nine of ten, but about one magnetic run in fifty ended in another state."}, "notes": ["A learned potential took the relaxation's first steps, and DFT finished it. No distortion of lower symmetry was looked for, except any that an order of spins or orbitals brings, so the crystal may be unstable against one.", "The values with spin–orbit coupling rest on a further run, with no atom moved and the spins started along c. All the others leave it out. In our tests on six compounds, our DFT code and VASP differed by 0.01 eV per atom on average in the coupling's effect on the formation energy.", "The hull is built from a list of measured and predicted phases of these elements, in the same method. Most of those were relaxed by a learned potential and then loosely by DFT, which in a few left the potential's cell as it was.", "In our tests the cohesive energies of 22 transition metals missed by 0.4 eV per atom on average, and a compound carries its elements' errors in proportion.", "Without spin–orbit coupling, which lowers free atoms of Tl, Pb, Bi and Po, the cohesive energy is too high.", "The states at the Fermi level are averaged over about 0.1 eV.", "A label such as Sc1 counts that element's sites, in the structure's order.", "Our list of phases has no other structure of this formula, so none was compared.", "r²SCAN can give a metal moments that are too large, or that the real one lacks, and can choose the wrong order."], "structure": {"cell": {"a": 8.541, "c": 5.972}, "sites": [["Sc", "3f", 0.2442, 0, 0], ["Sc", "3g", 0.7538, 0, 0.5], ["Sc", "4h", "1/3", "2/3", 0.2554], ["Bi", "3f", 0.6118, 0, 0], ["Sb", "3g", 0.3844, 0, 0.5]], "relaxed_in": "r²SCAN", "before_relaxation": {"source": "a calculated one from the Alexandria database", "space_group": "P-62m", "cell": {"a": 8.564, "c": 5.981}, "sites": [["Sc", "3f", 0.2427, 0, 0], ["Sc", "3g", 0.7552, 0, 0.5], ["Sc", "4h", "1/3", "2/3", 0.2553], ["Bi", "3f", 0.6101, 0, 0], ["Sb", "3g", 0.3859, 0, 0.5]]}}, "values": {"formation_energy_eV_per_atom": -0.822, "energy_above_hull_meV_per_atom": 21, "cohesive_energy_eV_per_atom": 4.24, "band_gap_eV": 0.0, "states_at_fermi_level_per_eV_per_atom": 0.59, "unenhanced_sommerfeld_coefficient_mJ_per_K2_per_mol_of_atoms": 1.4, "density_g_per_cm3": 6.35, "volume_Å3_per_atom": 23.58, "magnetic_order": "ferromagnetic", "kind_of_order_is_decided_in_this_method": true, "net_moment_μB_per_formula_unit": 2.91, "formation_energy_with_spin_orbit_eV_per_atom": -0.804, "band_gap_with_spin_orbit_eV": 0.0, "states_at_fermi_level_with_spin_orbit_per_eV_per_atom": 0.6, "dimensions_of_bonding": 3, "is_polar": false, "nearest_neighbours_Å": {"Sc–Sb": 2.88, "Sc–Bi": 2.9, "Sc–Sc": 2.92}, "neighbours": {"Sc1": "3 Bi (2 at 2.90 and 1 at 3.14 Å), 2 Sb at 3.22 Å and 10 Sc (2 at 3.61, 4 at 3.63 and 4 at 3.65 Å)", "Sc2": "3 Sb (2 at 2.88 and 1 at 3.15 Å), 2 Bi at 3.22 Å and 10 Sc (4 at 3.59, 2 at 3.64 and 4 at 3.65 Å)", "Sc3": "8 Sc (2 at 2.92 to 3.05 and 6 at 3.59 to 3.63 Å), 3 Sb at 3.03 Å and 3 Bi at 3.05 Å", "Bi": "9 Sc at 2.90 to 3.22 Å", "Sb": "9 Sc at 2.88 to 3.22 Å"}, "shortest_distances_of_other_pairs_Å": {"Bi–Sb": 3.56}, "lowest_mixture_of_other_formulas": [{"formula": "Sc2Sb", "space_group": "P4/nmm", "share_of_atoms": 0.562, "formation_energy_eV_per_atom": -0.899, "structure_is_from": "the Materials Project"}, {"formula": "Sc5Bi3", "space_group": "Pnma", "share_of_atoms": 0.25, "formation_energy_eV_per_atom": -0.711, "structure_is_from": "the Materials Project"}, {"formula": "ScBi", "space_group": "P6_3/mmc", "share_of_atoms": 0.188, "formation_energy_eV_per_atom": -0.85, "structure_is_from": "our own calculations"}], "energy_above_that_mixture_meV_per_atom": 21}, "notes_on_the_results": {"notes": ["The formation energy is relative to hcp Sc (ferromagnetic in r²SCAN, unlike the real metal; the moments lower that metal by about 40 meV per Sc atom), rhombohedral Bi and rhombohedral Sb."]}, "run_times": {"relaxation_and_ground_state": ["The learned potential PET-MAD, first guess at the structure, which DFT may not use (16 atoms): 11 s on 4 vCPUs (Intel Xeon).", "Our DFT code, r²SCAN single point, 2 runs (16 atoms): 35 s (175 k-points, light settings) and 63 s (36 k-points, spin-polarised) on 4 vCPUs (Intel Xeon).", "Our DFT code, r²SCAN single point, 18 runs (spin-polarised): from 12 s (16 atoms, 175 k-points, light settings) to 97 s (32 atoms, 126 k-points, light settings) on 16 vCPUs (AMD EPYC), summing to 15 min.", "Our DFT code, r²SCAN relaxation (16 atoms, 175 k-points, spin-polarised, 5 steps): 48 s on 16 vCPUs (AMD EPYC).", "Our DFT code, r²SCAN single point, 4 runs (spin-polarised, light settings): from 47 s (16 atoms, 175 k-points) to 4.0 min (32 atoms, 126 k-points) on 16 vCPUs (AMD EPYC), summing to 9.8 min.", "Our DFT code, r²SCAN single point with band energies (16 atoms, 324 k-points, bands at 78 k-points, spin-polarised): 61 s on 16 vCPUs (AMD EPYC).", "Our DFT code, r²SCAN single point with density of states (16 atoms, 80 k-points, 640-point k-mesh for the density of states, spin-polarised): 28 s on 16 vCPUs (AMD EPYC).", "Our DFT code, r²SCAN+SOC single point with density of states (16 atoms, 80 k-points, 640-point k-mesh for the density of states): 86 s on 16 vCPUs (AMD EPYC).", "Together these used 7.6 vCPU-hours."]}}